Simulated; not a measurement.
{"formula": "MnSO4·5H2O", "space_group": "P-1", "property": "band gap and magnetic moments under pressure", "method": {"name": "r²SCAN+U+rVV10 (U = 1.7 eV on Mn), from cells of slightly less and more volume with the shape and atoms relaxed, at 0 K", "program": "dft", "known_error": "In our tests of r²SCAN on nine mostly stiff crystals without moments, the gap's dE/d ln V was on average 1.0 eV from the measured one and its dE/dP 7 meV per GPa, though a soft crystal's error per GPa can be many times that, and those tests say nothing of a magnet's slopes."}, "notes": ["Its molecules, chains or layers are only weakly bound to one another, so the modulus, and any slope per GPa, is rough.", "The remaining notes are on the crystal's structure and ground state.", "In our tests on oxides of divalent Mn or Ni, the gap in r²SCAN with a U was mostly too narrow, by up to 1.8 eV.", "r²SCAN+U+rVV10 can choose the wrong magnetic order, or give one to a crystal that really has none."], "caution": "Some of these results are doubtful; see the notes after them.", "structure": {"cell": {"a": 6.11, "b": 6.227, "c": 10.504, "alpha": 75.79, "beta": 82.08, "gamma": 70.4}, "sites": [["Mn", "1a", 0, 0, 0], ["Mn", "1g", 0, 0.5, 0.5], ["H", "2i", 0.0956, 0.33, 0.1046], ["H", "2i", 0.1365, 0.1398, 0.7097], ["H", "2i", 0.1774, 0.6201, 0.8754], ["H", "2i", 0.2236, 0.8036, 0.5139], ["H", "2i", 0.2551, 0.9317, 0.2964], ["H", "2i", 0.2672, 0.6126, 0.6466], ["H", "2i", 0.28, 0.12, 0.3625], ["H", "2i", 0.3693, 0.1408, 0.628], ["H", "2i", 0.3769, 0.1649, 0.8685], ["H", "2i", 0.4543, 0.8879, 0.8882], ["S", "2i", 0.3482, 0.531, 0.2122], ["O", "2i", 0.0313, 0.7295, 0.902], ["O", "2i", 0.156, 0.6969, 0.5791], ["O", "2i", 0.1758, 0.7679, 0.1776], ["O", "2i", 0.2011, 0.1771, 0.6206], ["O", "2i", 0.291, 0.4207, 0.3492], ["O", "2i", 0.324, 0.0278, 0.8981], ["O", "2i", 0.3308, 0.9526, 0.366], ["O", "2i", 0.3443, 0.3864, 0.1211], ["O", "2i", 0.4169, 0.4434, 0.7952]], "relaxed_in": "r²SCAN+U+rVV10 (U = 1.7 eV on Mn)", "starting_structure": "a measured one from the Crystallography Open Database"}, "values": {"gap_slope_with_pressure_meV_per_GPa": -11.1, "gap_slope_with_log_volume_eV": 0.4, "least_direct_gap_slope_with_log_volume_eV": 0.41, "log_moment_slope_with_log_volume": 0.0, "hydrostatic_bulk_modulus_GPa": 36.6}, "ground_state": {"method": "r²SCAN+U+rVV10", "program": "dft", "energy_above_hull_meV_per_atom": 0, "band_gap_eV": 3.89, "magnetic_order": "ferromagnetic", "kind_of_order_is_decided_in_this_method": false}, "notes_on_the_results": {"notes": ["With 2% less and more volume (steps of 0.02 in ln V), and the shape and atoms relaxed, in the same magnetic order, the pressure changes by +0.77 and −0.70 GPa, which is a bulk modulus of 36.6 GPa. Each 1% of volume changes a by 0.19%, b by 0.28% and c by 0.58%, and the angles too.", "The r²SCAN+U+rVV10 gap changes by −7 meV when squeezed and by +9 meV when stretched, so dE/d ln V is 0.40 eV and dE/dP is −11.1 meV per GPa.", "The gap stays direct, so the least direct gap has nearly the same slope.", "The integral of the spin density's size, which is 0.24 μB per atom, changes by 0.00% when squeezed and by 0.00% when stretched, so d ln m/d ln V is 0.00. The net moment doesn't change.", "A slope of under 1 eV in the volume is within the method's error, so even its sign is unsure.", "The remaining notes are on the crystal's structure and ground state.", "The magnetic order is undecided, since the lowest states are too close to rank with confidence.", "The gap depends on the order: in r²SCAN+U+rVV10 and on the same k-points, another state, with opposed spins and no net moment, has a gap that is 0.18 eV wider."]}, "run_times": {"this_property": ["r²SCAN+U+rVV10 relaxation in a fixed cell, 11 runs (42 atoms, 108 k-points, spin-polarised): from 35 s (1 step) to 2.7 min (6 steps) on 16 vCPUs (AMD EPYC), summing to 17 min.", "r²SCAN+U+rVV10 single point with band energies, 3 runs (42 atoms, 108 k-points, spin-polarised): from 38 s (bands at 56 k-points) to 60 s (bands at 62 k-points) on 16 vCPUs (AMD EPYC), summing to 2.3 min.", "Together these used 5.2 vCPU-hours."]}}